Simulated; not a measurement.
{"formula": "TlNiCo3O8", "space_group": "C2/m", "property": "magnetic ground state among collinear orders", "method": {"name": "r²SCAN+U (U = 2.4 eV on Ni and 2.3 eV on Co)", "program": "dft", "known_error": "On oxides and halides with a U in our tests, it told rightly whether a magnet has a net moment or is an antiferromagnet in 158 of 184, missed measured ordered moments by 0.3 μB on average, and gave an order to 10 of 11 that really have none. Its competing phases and elements may have used any of our builds. Put on one zero, their energies agreed within 0.13 meV per atom in nine of ten, but about one magnetic run in fifty ended in another state."}, "notes": ["The moments are spins alone, and a site's is that within a sphere whose radius is about 0.4 of its atom's shortest bond.", "A label such as Co1 counts that element's sites, in the structure's order.", "The values with spin–orbit coupling rest on a further run, with no atom moved and the spins started along c. All the others leave it out.", "In our tests on oxides, the gap in r²SCAN with a U missed measured ones by 0.5 eV on average, and was about as often too wide as too narrow.", "With a U, an order of the d orbitals can distort a crystal far more than it really does."], "caution": "Some of these results are doubtful; see the notes after them.", "values": {"magnetic_order": "antiferromagnetic", "kind_of_order_is_decided_in_this_method": true, "net_moment_μB_per_formula_unit": 0.0, "site_moments_μB": {"Ni": [1.08, -1.08], "Co1": [0.98, -0.98], "O3": [0.08, -0.08]}, "with_spin_orbit": {"sizes_of_spin_moments_μB": {"Ni": 1.08, "Co": {"from": 0.03, "to": 0.98}}}, "without_it_on_the_same_k_points": {"sizes_of_spin_moments_μB": {"Ni": 1.08, "Co": {"from": 0.03, "to": 0.98}}}, "list_of_orders": [{"order": "the ground state's order (spins opposed in none of the Co1–Ni pairs at 2.81 Å, none at 4.91 Å, all at 5.65 Å and all of the Ni–Ni pairs at 6.53 Å)", "energy_meV_per_magnetic_atom": -2.3}, {"order": "spins opposed in all of the Co1–Ni pairs at 2.81 Å, all at 4.91 Å, none at 5.65 Å and all of the Ni–Ni pairs at 6.53 Å", "energy_meV_per_magnetic_atom": -1.7}, {"order": "spins opposed in all of the Co1–Ni pairs at 2.81 Å, all at 4.91 Å, all at 5.65 Å and none of the Ni–Ni pairs at 6.53 Å", "energy_meV_per_magnetic_atom": -0.7}, {"order": "parallel spins", "energy_meV_per_magnetic_atom": 0}]}, "structure": {"cell": {"a": 9.811, "b": 5.621, "c": 6.526, "beta": 122.82}, "sites": [["Tl", "2a", 0, 0, 0], ["Ni", "2d", 0, 0.5, 0.5], ["Co", "2c", 0, 0, 0.5], ["Co", "4f", 0.25, 0.25, 0.5], ["O", "4i", 0.2244, 0, 0.6713], ["O", "4i", 0.2463, 0, 0.3027], ["O", "8j", 0.0214, 0.2492, 0.3244]], "relaxed_in": "r²SCAN+U (U = 2.4 eV on Ni and 2.3 eV on Co)", "starting_structure": "a calculated one, made by putting other elements into a structure from the Materials Project or the Crystallography Open Database and relaxing it with the learned potential PET-OMat"}, "ground_state": {"method": "r²SCAN+U", "program": "dft", "energy_above_hull_meV_per_atom": 87}, "notes_on_the_results": {"notes": ["By their coarse meshes of k-points, the list's energies can be several meV off.", "The crystal's relaxation began in space group R-3m with 13 atoms in the primitive cell, and didn't keep that symmetry.", "Spins are parallel out to 5.62 Å, and opposed in all of the Co1–Ni pairs at 5.65 Å and in none of the Co1–Co1 pairs at 5.65 Å. The spins form alternating (001) layers, 5.5 Å apart.", "This is the lowest state found from 17 collinear starts. The list's distances and energies, per magnetic atom, are from rougher runs with fewer k-points, on the structure relaxed from parallel spins. With the full k-points, and relaxed only where that promised a gain, this state lies 2.1 meV per magnetic atom below parallel spins. Relaxing this order promised next to no gain, so its structure is the one to which the parallel start relaxed. The list leaves out further states, from +3.8 up. The atoms that count as magnetic here are all of the Ni and 1/3 of the Co.", "The electrons with a U may settle in several states, and this is the lowest that a search found in this cell. The orbitals with a U have less symmetry than the starting structure, and the atoms were free to follow. A run that starts from free atoms' orbitals, with high parallel spins, ends instead in a metal with moments of 2.7 μB. That lies 255 meV per atom above the lowest state that a search of the orbitals finds, with both on a starting guess that a learned potential had relaxed and DFT hadn't."]}}